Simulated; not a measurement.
{"formula": "MnSnO3", "space_group": "Pnma", "property": "magnetocrystalline anisotropy and orbital moments", "method": {"name": "r²SCAN with spin–orbit coupling, in the projected form, by second variation, without the spins' canting", "program": "dft", "known_error": "On insulators with first-row d³ or high-spin d⁵ ions in our tests, it missed the measured anisotropy by up to 0.35 meV per magnetic atom. On eight of those in the DFT code, second variation missed by up to 0.13 meV, which was half of that crystal's measured value, and gave the wrong sign for one with a tiny anisotropy. r²SCAN has no unique form for spins that can tilt. On 60 random magnets with small cells, in the DFT code but with older PAW data and coarser k-meshes, the spin–orbit part in its multicollinear form, which we trust less, differed from the projected form's by a median of 21%, and had the other sign for 6."}, "notes": ["Spin–orbit coupling is added to the collinear state by second variation. In r²SCAN the spin moments within atomic spheres are Mn ±4.16 μB. This calculation leaves out the U, so its moments and gap differ from the ground state's. Without spin–orbit coupling, and on a rough k-mesh, the gap is about 1.1 eV.", "The anisotropy is for 0 K, and includes the dipolar energy.", "The remaining notes are on the crystal's structure and ground state.", "In our tests on oxides of divalent Mn or Ni, the gap in r²SCAN with a U was mostly too narrow, by up to 1.8 eV.", "r²SCAN+U can choose the wrong magnetic order, or give one to a crystal that really has none."], "caution": "The crystal's structure or ground state is in some doubt; see the notes after the results.", "values": {"anisotropy_constant_MJ_per_m3": 0.17, "anisotropy_energy_meV_per_magnetic_atom": 0.061, "easy_axis": "b", "hard_axis": "a", "direction_is_clear_of_the_known_error": false}, "structure": {"cell": {"a": 5.494, "b": 7.813, "c": 5.354}, "sites": [["Mn", "4c", 0.0452, 0.25, 0.4924], ["Sn", "4a", 0, 0, 0], ["O", "4c", 0.4326, 0.25, 0.6255], ["O", "8d", 0.1858, 0.5669, 0.6811]], "relaxed_in": "r²SCAN+U (U = 1.7 eV on Mn)", "starting_structure": "a calculated one from the Open Quantum Materials Database"}, "ground_state": {"method": "r²SCAN+U", "program": "dft", "energy_above_hull_meV_per_atom": 28, "magnetic_order": "antiferromagnetic"}, "notes_on_the_results": {"notes": ["In the calculated order, spins are opposed in all of the Mn–Mn pairs at 3.78 Å and in all at 3.89 Å. The real crystal's pattern can be another.", "The easiest direction comes out as b. Spins along c cost 0.061 meV per magnetic atom more, and along a, the hardest, 0.070. The barrier between the first two is K = 0.169 MJ/m³. In our tests on insulators semilocal functionals have missed by as much as this K, so which direction is easiest is in some doubt.", "In meV per magnetic atom, the energy along c less that along b is made of −0.014 from spin–orbit coupling in second variation and +0.075 from the dipolar fields between the atoms (without a sample's shape). Half the change in each element's spin–orbit energy is Mn −0.014, Sn −0.004, O +0.003. That splits what two elements cause together equally between them, and would add up to the first part if second order were exact.", "Orbital moments projected on orthogonalised (Löwdin) atomic orbitals are all under 0.002 μB.", "The dipolar part is summed over the spin density of the run without spin–orbit coupling. It leaves out each atom's field on itself, taking an atom to be all the points that lie nearest to it. With touching spheres as the atoms, it would be +0.080 meV per magnetic atom, in place of +0.075.", "In its projected form, r²SCAN sees the spin density only along the direction that is being tested, so a tilt of the spins away from that direction has no exchange field. Symmetry lets the spins cant when they lie along some of these directions. The projected form leaves out the energy of that canting, which can exceed the whole anisotropy, and reverse its sign. Second variation in the multicollinear form, which includes canting but can also give an ion a false anisotropy, above all one of spin ½, would make the whole energy along c less that along b +0.043 meV per magnetic atom, in place of +0.061.", "The finest k-mesh has 432 points, with a smearing of 0.05 eV. The directions are compared by their free energies at that smearing. The PAW data and the cutoff, of 594 eV, are the defaults of the DFT code.", "The remaining notes are on the crystal's structure and ground state.", "Another structure of this formula, a measured one (COD 1004021) in space group R-3, lies 26 meV per atom below the crystal."]}, "run_times": {"this_property": ["r²SCAN single point (20 atoms, 54 k-points, spin-polarised): 46 s on 4 vCPUs (Intel Xeon).", "NumPy and SciPy, dipolar sum over the spin density: 20 s on 4 vCPUs (Intel Xeon).", "r²SCAN single point with force-theorem magnetic anisotropy, continued from the converged state, 2 runs (20 atoms, 54 k-points, 432-point k-mesh for the non-self-consistent bands, spin-polarised): 8.5 to 10 min each on 4 vCPUs (Intel Xeon).", "Together these used 80 vCPU-minutes."]}}